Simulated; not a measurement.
{"formula": "Ba2SrAl2Ge2", "space_group": "Immm", "property": "Bader charges", "method": {"name": "r²SCAN, with Bader's analysis of the density", "program": "our DFT code", "known_error": "In our tests on over 100 crystals, our DFT code's and VASP's mean charges of an element differed by 0.01 e in the median, and by about 0.3 e at most, in perchlorates, where our DFT code's match a calculation with all the electrons."}, "notes": ["A Bader charge is not an oxidation state: in a salt it's usually smaller, and in an alloy it also counts how the atoms share the space.", "Our own script averages the atoms' charges, and gives any maximum of the density on a bond between two like atoms of a non-metal or metalloid to those atoms.", "Electrons between the atoms, as in an electride, count as an atom's unless the density has a maximum there."], "caution": "Some of these results are doubtful; see the notes after them.", "structure": {"cell": {"a": 4.301, "b": 4.997, "c": 20.025}, "sites": [["Ba", "4i", 0, 0, 0.1835], ["Sr", "2b", 0, 0.5, 0.5], ["Al", "4j", 0.5, 0, 0.4367], ["Ge", "4i", 0, 0, 0.3672]], "relaxed_in": "r²SCAN", "starting_structure": "a calculated one from the Open Quantum Materials Database"}, "values": {"mean_charges_e": {"Ba": 1.13, "Sr": 1.35, "Al": null, "Ge": -2.15}, "mean_basin_volumes_Å3": {"Ba": 31.9, "Sr": 21.7, "Al": 20.3, "Ge": 42.7}, "electrons_outside_the_atoms_per_formula_unit": null}, "ground_state": {"method": "r²SCAN", "program": "our DFT code", "energy_above_hull_meV_per_atom": 3, "magnetic_order": "none"}, "notes_on_the_results": {"notes": ["The density has maxima away from the nuclei, whose 0.50 electrons per formula unit belong to no atom.", "Some are so faint that a small change of the density could remove them. Al has +0.59 e with them and about +0.34 without, so its charge is not settled."]}, "run_times": {"this_property": ["Our DFT code, r²SCAN single point with Bader charges (7 atoms, 480 k-points): 26 s on 4 vCPUs (AMD EPYC)."]}}